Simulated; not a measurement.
{"fragment": "Al(CH3)2Br", "formula": "AlC2H6Br", "face": "Mo(111)", "about": "Part of a network of reactions for the thermal atomic layer deposition of Mo on itself. The slab was cut from the crystal at rev-vdW-DF2's lattice (a = 3.149 Å), and is 9.7 Å thick, with its lowest 50% of atoms held. In rev-vdW-DF2 its surface energy is 8% above that of the lowest face that was tried, (110). In rev-vdW-DF2's tests of this slab with Cl, CO and an adatom, a finer k-mesh than the energies' moved an energy of adsorption by up to 0.03 eV (1.5%), a wider cell (where the site was the same) by 0.010 eV (0.6%), and more held layers by 0.06 eV (3.7%), where the percentages are of those energies' mean size.", "method": "Plane-wave PAW DFT. rev-vdW-DF2 made the structures and vibrations, from starts that learned potentials proposed, and r²SCAN+rVV10, optB88-vdW and RPBE are single points on those structures. optB88-vdW is close kin to rev-vdW-DF2, so their agreement shows little, and RPBE has no dispersion, so it binds large fragments too weakly. A star marks what is adsorbed. Each fragment is alone in its cell on a clean face, where a film that grows is crowded and rough. Energies are electronic, with no zero-point energy unless they say so. The slab is Mo84, with its lowest 42 atoms held, in a cell of 1.20 nm² by 27.5 Å, with a dipole correction. Its k-mesh is 2×2 shifted for structures and 3×3 shifted for energies, which are extrapolated from a Gaussian smearing of 0.2 eV. Each energy had a search for lower electronic states. rev-vdW-DF2's also tested for a magnet, and the other methods have spin only where it found one. Free molecules and solids were relaxed in rev-vdW-DF2 too, in cells and meshes of their own, and each method has one cutoff for them and the slab. Atoms count as bonded within 1.22 times the sum of their covalent radii plus 0.1 Å, and hollows of different stacking aren't told apart. Wavenumbers are with the slab held still, so by the reduced mass the stretch of a bond to one of its atoms is too low, by up to about half where that atom is much the lighter.", "search": "The learned potential PET-MAD relaxed 112 starts, which were made by docking it at random sites. It then tried 64 changes to the lowest. Another learned potential relaxed 144 more starts. DFT relaxed 2 of the proposed structures.", "known_errors": ["Against 9 binding energies of H, O and small molecules on Ru, Rh and Ir, derived from measurements, the mean absolute error was 0.33 eV (29% of the mean size) in rev-vdW-DF2, 0.49 (43%) in r²SCAN+rVV10, 0.33 (29%) in optB88-vdW and 0.29 (25%) in RPBE. In rev-vdW-DF2, all of them were too strong. RPBE's error is mostly that of NH₃ and two alkanes, which it binds too weakly or not at all. In rev-vdW-DF2, 7 differences between them of over 0.2 eV (0.61 on average) were 25% off, and 100% had the right sign. So rev-vdW-DF2 missed our pass mark (0.2 eV and 25%, with differences under 50% off and 85% right in sign). Trends between faces are barely tested. No measured case had a halogen, a precursor or a large ligand, or was on Mo or a compound.", "In all 26 whole reactions that were checked against tabulated enthalpies (of metal halides, carbonyls and RuO₄), all four methods put the way from the gaseous precursor to the film too far uphill, by a mean 1.6 to 1.9 eV a molecule (47% to 57% of the mean size). Their spread doesn't show this error, and how it's shared among the steps is unknown.", "A random 75 early fragments were searched again, about three times as hard and from another seed. In rev-vdW-DF2 that found a state over 0.1 eV lower (3% of a mean formation energy) in 6 of them, by at most 0.8 eV. The larger ones among them had had about 50 to 65 starts on PET-MAD, where later ones have 112."], "first_starts_that_became_something_else_on_PET-MAD": {"Al(CH3)2* + Br*": 52, "Al(CH3)* + CH3* + Br*": 3, "Al(CH3)Br* + CH3*": 3}, "adsorption_energy_eV": {"reaction": "Al(CH3)2Br(g) → Al(CH3)2Br*", "rev-vdW-DF2": -3.37, "r²SCAN+rVV10": -3.87, "optB88-vdW": -3.23, "RPBE": -2.18, "range": "1.69 eV, 53% of their mean size (0.64 eV without RPBE)", "signs": "agree"}, "formation_energy_eV": {"reaction": "Al(solid) + HBr(g) + 2 CH4(g) → Al(CH3)2Br* + 1.5 H2(g)", "rev-vdW-DF2": -3.21, "r²SCAN+rVV10": -3.64, "optB88-vdW": -3.29, "RPBE": -1.93, "range": "1.71 eV, 57% of their mean size (0.43 eV without RPBE)", "signs": "agree"}, "desorption": {"about": "Whole, by detailed balance with an ideal gas, assuming that every collision sticks with no barrier, on 15 sites a nm². It may react sooner. The adsorbate's atoms vibrate harmonically on a rigid slab, with imaginary modes and those under 50 cm⁻¹ raised to that, which understates the entropy of what is loosely bound.", "°C": [200, 300, 400], "rev-vdW-DF2_zero_point_change_on_adsorbing_eV": -0.02, "free_energy_of_adsorption_at_10_Pa_eV": {"rev-vdW-DF2": [-1.94, -1.64, -1.35], "r²SCAN+rVV10": [-2.44, -2.14, -1.85], "optB88-vdW": [-1.8, -1.5, -1.21], "RPBE": [-0.74, -0.45, -0.16]}, "log10_rate_constant_per_s": {"rev-vdW-DF2": [-16.8, -10.6, -6.3], "r²SCAN+rVV10": [-22.1, -15.0, -10.1], "optB88-vdW": [-15.3, -9.4, -5.3], "RPBE": [-4.1, -0.2, 2.6], "range": [18.0, 14.8, 12.7], "range_without_RPBE": [6.8, 5.6, 4.8]}}, "in_rev-vdW-DF2": {"bonded": "Al to 7 Mo; Br to 1 Mo; C to 1 Mo (×2)", "bonds_to_the_slab_Å": {"Al1–Mo(s)": [2.68, 2.71, 2.72, 2.95, 3.06, 3.19, 3.22], "Br2–Mo(s)": [2.6], "C3–Mo(s)": [2.27], "C7–Mo(s)": [2.28]}, "own_bonds_Å": {"Al1–Br2": 2.62, "Al1–C3": 2.2, "Al1–C7": 2.18}, "bader_charge_e": -0.34, "bader_charges_e": {"Al1": 1.6, "Br2": -0.66, "C3": -0.71, "C7": -0.71}, "work_function_eV": {"clean": 4.27, "with_it": 4.05}, "d_band_centre_of_the_bonded_atoms_when_clean_eV": -0.17, "largest_move_of_a_slab_atom_Å": 0.11, "wavenumbers_cm-1": "35 57 103 142 161 179 185 198 208 255 272 301 402 411 501 560 595 609 1154 1169 1351 1362 1373 1382 2811 2818 2920 2931 2977 2985", "poses_and_their_eV_above_it_on_the_structures_mesh": [["Al to 7 Mo; Br to 1 Mo; C to 1 Mo (×2)", 0.0], ["Al to 4 Mo; Br to 1 Mo; C to 1 Mo (×2)", 0.66]], "structure_Å": "Al1 0.00 0.00 1.14; Br2 2.14 -0.29 2.63; C3 -1.12 -1.50 2.29; H4 -2.19 -1.32 2.52; H5 -0.93 -2.60 2.27; H6 -0.54 -1.16 3.16; C7 -0.60 1.75 2.29; H8 0.15 2.52 2.54; H9 -0.65 1.09 3.16; H10 -1.62 2.22 2.26; Mo(s) 0.14 -0.02 -1.54; Mo(s) 0.98 -2.42 -0.70; Mo(s) 1.82 1.91 -0.71; Mo(s) -2.38 0.47 -0.72; Mo(s) -1.57 -1.95 0.11; Mo(s) 2.72 -0.51 0.10; Mo(s) -0.71 2.41 0.11"}, "run_times": ["a search for a fragment's poses with the learned potential PET-MAD (94 atoms): 542 s on 16 vCPUs (AMD EPYC).", "relaxations with a learned potential, and not DFT (94 atoms): 27 s on one shared H100.", "rev-vdW-DF2 relaxation of a slab, 3 runs (84 to 94 atoms): 71 to 242 s each on 16 vCPUs (AMD EPYC, Intel Xeon).", "rev-vdW-DF2 single point on a slab, with a search for lower electronic states, 3 runs (84 to 94 atoms): 73 to 928 s each on 16 vCPUs (AMD EPYC, Intel Xeon).", "r²SCAN+rVV10 single point on a slab, with a search for lower electronic states, 2 runs (84 to 94 atoms): 220 to 760 s each on 16 vCPUs (AMD EPYC, Intel Xeon).", "optB88-vdW single point on a slab, with a search for lower electronic states, 2 runs (84 to 94 atoms): 70 to 130 s each on 16 vCPUs (AMD EPYC).", "RPBE single point on a slab, with a search for lower electronic states, 2 runs (84 to 94 atoms): 60 to 80 s each on 16 vCPUs (AMD EPYC).", "rev-vdW-DF2 force constants of an adsorbate by finite differences in the DFT code, 2 runs (94 atoms): 724 to 916 s each on 16 vCPUs (AMD EPYC)."]}